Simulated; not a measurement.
{"formula": "LaY8", "space_group": "Fmm2", "property": "plasma frequency and Fermi velocity", "method": {"name": "r²SCAN", "program": "The DFT code and BoltzTraP2 26.3.1", "known_error": "In our tests on 28 metals, its plasma frequencies missed the measured ones by 13% in the median and were mostly too high, most of all in the magnets Fe and FeSn, at 1.7 and 2.6 times the measured."}, "notes": ["BoltzTraP2 interpolated the bands from 121 irreducible k-points. The sums over the Fermi surface are at 300 K, without spin–orbit coupling. The plasma frequency is Drude's, unscreened. All electrons are taken to have one mean free path λ, which isn't calculated. Correlations that make electrons heavier are left out.", "These are the figures of the magnetic order that is given, and can change much with that order.", "The remaining notes are on the crystal's structure and ground state.", "r²SCAN can give a metal moments that are too large, or that the real one lacks, and can choose the wrong order."], "structure": {"cell": {"a": 5.295, "b": 15.775, "c": 14.778}, "sites": [["La", "4a", 0, 0, 0], ["Y", "4a", 0, 0, 0.3302], ["Y", "4a", 0, 0, 0.6631], ["Y", "8c", 0, 0.1653, 0.8299], ["Y", "8c", 0, 0.1678, 0.163], ["Y", "8c", 0, 0.1683, 0.5014]], "relaxed_in": "r²SCAN", "starting_structure": "a calculated one from the Alexandria database"}, "values": {"plasma_frequency_eV": 2.12, "rms_fermi_velocity_1e5_m_per_s": 2.4, "resistivity_times_mean_free_path_1e-16_ohm_m2": 29.2, "lowest_plasma_frequency_eV": 1.58, "highest_plasma_frequency_eV": 2.62, "resistivity_times_mean_free_path_along_best_axis_1e-16_ohm_m2": 19.7, "resistivity_times_mean_free_path_along_worst_axis_1e-16_ohm_m2": 46.7, "spin_polarisation_of_current_percent": -10}, "ground_state": {"method": "r²SCAN", "program": "dft", "energy_above_hull_meV_per_atom": 54, "magnetic_order": "ferromagnetic"}, "notes_on_the_results": {"notes": ["The plasma frequency is 2.62 eV along a, 2.01 along b and 1.58 along c, with a root mean square of 2.12.", "The resistivity times λ is 19.7 × 10⁻¹⁶ Ω m² along a, 32.7 along b and 46.7 along c, with a harmonic mean of 29.2.", "The mean plasma frequency is 1.42 eV for the majority spin and 1.57 eV for the minority spin, which add in squares. In these sums the two spins have 0.74 and 0.28 states per eV and atom, with root-mean-square velocities of 1.90 and 3.38 × 10⁵ m/s. With one relaxation time, the current's spin polarisation is 10%, in favour of the minority spin.", "The remaining notes are on the crystal's structure and ground state.", "The crystal's relaxation began in space group I4/mmm with 9 atoms in the primitive cell, and didn't keep that symmetry."]}, "run_times": {"this_property": ["r²SCAN single point with band energies, 3 runs (9 atoms, 320 k-points, spin-polarised): from 58 s (bands at 70 k-points) to 83 s (bands at 320 k-points) on 16 vCPUs (AMD EPYC), summing to 3.6 min.", "BoltzTraP2, band interpolation and Boltzmann transport, 2 runs (9 atoms, 20 bands): 5 s (70 irreducible k-points) and 5 s (121 irreducible k-points) on 4 vCPUs (AMD EPYC).", "Together these used 58 vCPU-minutes."]}}